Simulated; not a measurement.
{"material": "amorphous Sr₀.₆Ti₀.₄O₁.₄ on 4H-SiC", "family": "amorphous insulators on GaN and silicon carbide", "design": {"channel": "4H-SiC", "host": "Sr", "guest": "Ti", "share": 0.4, "nitrogen": 0}, "what": "one periodic stack of amorphous Sr₀.₆Ti₀.₄O₁.₄ and 4H-SiC(0001), with two interfaces", "formula": "Sr24Ti16C120H24O68Si120", "method": "Quenched from the melt with the learned potential PET-MAD, and partly relaxed in r²SCAN with the channel's inner planes held. The barriers use this stack's line-up, HSE06 edges for the channel, and dielectric-dependent PBE0 edges for the vibrating glass. The channel is two mirrored halves, whose backs are capped with hydrogen and face each other across a gap.", "check_against_measurements": {"summary": "Barriers for holes were compared with 18 photoemission values from three groups, mostly of simple oxides on GaN. A change of insulator within one group's values was 0.63 eV off, against 1.03 eV for predicting no change, but among the metal oxides alone it was hardly better than predicting no change. Barriers for electrons failed the same check (1.6 eV off, no better than no change), and oxynitrides, the interface's own dipole and the other properties are unchecked.", "properties": {"barrier for holes": {"bar": "missed, with an error in a change of 0.63 eV, where 0.5 was allowed and predicting no change gives 1.03", "least_change_taken_as_resolved": "0.65 eV"}}, "failed": {"barrier for electrons": "an error in a change of 1.63 eV, against a bar of 0.50 and 1.60 for predicting no change"}}, "known_limit": "Against 12 measured cases on GaN and SiC, ten of this method's conduction edges were within about 0.8 eV, as often high as low. MgO's was about 3 eV too low, and that of an oxide of Al and Ti 1.5 eV too high. So a change in the barrier for electrons between insulators was no better than predicting none.", "caveats": ["By our own rule, a cell is partly crystallised if its cations' strongest Bragg peak is over half a perfect crystal's. Glassy ones have 0.15 to 0.4 of it, and some lie between.", "The hybrid's gaps of these glasses can miss those of real films by about 2 eV either way. Silica's is 9.9 eV against a measured 8.9 (Afanas'ev and Stesmans, 2000), and MgO's barriers on GaN are 2.3 eV for holes and 0.1 for electrons, against a measured 1.2 and 2.8 (Supardan and colleagues, 2019)."], "quench_ps": 14.1, "partly_crystallised": false, "strongest_bragg_peak_of_the_cations": 0.325, "barriers_ev": {"electrons": -0.317, "holes": 3.017}, "r2scan_gap_at_one_k_point_ev": 1.218, "largest_force_left_ev_angstrom": 0.049, "structure_from_learned_potential": {"lattice_angstrom": [[9.228, 5.328, 0.0], [-9.228, 5.328, 0.0], [0.0, 0.0, 46.964]], "sites_fractional": [["Si", 0.9996, 0.5012, 0.5818], ["Si", 0.1679, 0.8323, 0.5828], ["Si", 0.9963, 0.0093, 0.5844], ["Si", 0.1658, 0.3373, 0.5826], ["Si", 0.3317, 0.6674, 0.5828], ["Si", 0.3223, 0.1679, 0.5843], ["Si", 0.4977, 0.5009, 0.5831], ["Si", 0.6629, 0.8278, 0.5842], ["Si", 0.5029, 0.9994, 0.5852], ["Si", 0.6577, 0.3292, 0.5845], ["Si", 0.8262, 0.6643, 0.5846], ["Si", 0.8313, 0.1752, 0.584], ["C", 0.1661, 0.6673, 0.5689], ["C", 0.3332, 0.0029, 0.5716], ["C", 0.161, 0.1689, 0.5693], ["C", 0.3326, 0.5019, 0.5696], ["C", 0.4985, 0.832, 0.5704], ["C", 0.493, 0.3323, 0.5706], ["C", 0.6643, 0.6646, 0.5695], ["C", 0.828, 0.0015, 0.5711], ["C", 0.6631, 0.1673, 0.5698], ["C", 0.8295, 0.4992, 0.571], ["C", 0.9976, 0.8362, 0.5725], ["C", 0.0002, 0.336, 0.5694], ["Si", 0.1669, 0.6668, 0.5293], ["Si", 0.334, 0.0011, 0.5307], ["Si", 0.1656, 0.1669, 0.5296], ["Si", 0.3334, 0.5004, 0.5297], ["Si", 0.5, 0.8334, 0.5302], ["Si", 0.4986, 0.3328, 0.5303], ["Si", 0.6662, 0.6661, 0.5298], ["Si", 0.8322, 0.0003, 0.5306], ["Si", 0.6658, 0.1665, 0.5302], ["Si", 0.8322, 0.4996, 0.5304], ["Si", 0.9993, 0.834, 0.5308], ["Si", 0.9999, 0.3335, 0.5296], ["C", 0.1667, 0.5, 0.5166], ["C", 0.3333, 0.8333, 0.5166], ["C", 0.1667, 1.0, 0.5166], ["C", 0.3333, 0.3333, 0.5166], ["C", 0.5, 0.6667, 0.5166], ["C", 0.5, 0.1667, 0.5166], ["C", 0.6667, 0.5, 0.5166], ["C", 0.8333, 0.8333, 0.5166], ["C", 0.6667, 1.0, 0.5166], ["C", 0.8333, 0.3333, 0.5166], ["C", 0.0, 0.6667, 0.5166], ["C", 0.0, 0.1667, 0.5166], ["Si", 0.1667, 0.5, 0.4763], ["Si", 0.3333, 0.8333, 0.4763], ["Si", 0.1667, 1.0, 0.4763], ["Si", 0.3333, 0.3333, 0.4763], ["Si", 0.5, 0.6667, 0.4763], ["Si", 0.5, 0.1667, 0.4763], ["Si", 0.6667, 0.5, 0.4763], ["Si", 0.8333, 0.8333, 0.4763], ["Si", 0.6667, 1.0, 0.4763], ["Si", 0.8333, 0.3333, 0.4763], ["Si", 0.0, 0.6667, 0.4763], ["Si", 0.0, 0.1667, 0.4763], ["C", 0.1667, 0.6667, 0.4629], ["C", 0.3333, 0.0, 0.4629], ["C", 0.1667, 0.1667, 0.4629], ["C", 0.3333, 0.5, 0.4629], ["C", 0.5, 0.8333, 0.4629], ["C", 0.5, 0.3333, 0.4629], ["C", 0.6667, 0.6667, 0.4629], ["C", 0.8333, 0.0, 0.4629], ["C", 0.6667, 0.1667, 0.4629], ["C", 0.8333, 0.5, 0.4629], ["C", 0.0, 0.8333, 0.4629], ["C", 0.0, 0.3333, 0.4629], ["Si", 0.1667, 0.6667, 0.4227], ["Si", 0.3333, 0.0, 0.4227], ["Si", 0.1667, 0.1667, 0.4227], ["Si", 0.3333, 0.5, 0.4227], ["Si", 0.5, 0.8333, 0.4227], ["Si", 0.5, 0.3333, 0.4227], ["Si", 0.6667, 0.6667, 0.4227], ["Si", 0.8333, 0.0, 0.4227], ["Si", 0.6667, 0.1667, 0.4227], ["Si", 0.8333, 0.5, 0.4227], ["Si", 0.0, 0.8333, 0.4227], ["Si", 0.0, 0.3333, 0.4227], ["C", 1.0, 0.5, 0.4094], ["C", 0.1667, 0.8333, 0.4094], ["C", 0.0, 0.0, 0.4094], ["C", 0.1667, 0.3333, 0.4094], ["C", 0.3333, 0.6667, 0.4094], ["C", 0.3333, 0.1667, 0.4094], ["C", 0.5, 0.5, 0.4094], ["C", 0.6667, 0.8333, 0.4094], ["C", 0.5, 1.0, 0.4094], ["C", 0.6667, 0.3333, 0.4094], ["C", 0.8333, 0.6667, 0.4094], ["C", 0.8333, 0.1667, 0.4094], ["Si", 1.0, 0.5, 0.3691], ["Si", 0.1667, 0.8333, 0.3691], ["Si", 0.0, 0.0, 0.3691], ["Si", 0.1667, 0.3333, 0.3691], ["Si", 0.3333, 0.6667, 0.3691], ["Si", 0.3333, 0.1667, 0.3691], ["Si", 0.5, 0.5, 0.3691], ["Si", 0.6667, 0.8333, 0.3691], ["Si", 0.5, 1.0, 0.3691], ["Si", 0.6667, 0.3333, 0.3691], ["Si", 0.8333, 0.6667, 0.3691], ["Si", 0.8333, 0.1667, 0.3691], ["C", 0.1667, 0.6667, 0.3556], ["C", 0.3333, 0.0, 0.3556], ["C", 0.1667, 0.1667, 0.3556], ["C", 0.3333, 0.5, 0.3556], ["C", 0.5, 0.8333, 0.3556], ["C", 0.5, 0.3333, 0.3556], ["C", 0.6667, 0.6667, 0.3556], ["C", 0.8333, 0.0, 0.3556], ["C", 0.6667, 0.1667, 0.3556], ["C", 0.8333, 0.5, 0.3556], ["C", 0.0, 0.8333, 0.3556], ["C", 0.0, 0.3333, 0.3556], ["H", 0.1667, 0.6667, 0.3329], ["H", 0.3333, 0.0, 0.3329], ["H", 0.1667, 0.1667, 0.3329], ["H", 0.3333, 0.5, 0.3329], ["H", 0.5, 0.8333, 0.3329], ["H", 0.5, 0.3333, 0.3329], ["H", 0.6667, 0.6667, 0.3329], ["H", 0.8333, 0.0, 0.3329], ["H", 0.6667, 0.1667, 0.3329], ["H", 0.8333, 0.5, 0.3329], ["H", 0.0, 0.8333, 0.3329], ["H", 0.0, 0.3333, 0.3329], ["Si", 0.0004, 0.4973, 0.9984], ["Si", 0.1633, 0.8336, 0.9962], ["Si", 0.9976, 0.0008, 0.9975], ["Si", 0.1703, 0.3344, 0.9988], ["Si", 0.3367, 0.6706, 0.9986], ["Si", 0.3299, 0.1685, 0.9977], ["Si", 0.5017, 0.498, 0.0123], ["Si", 0.6651, 0.8265, 0.9991], ["Si", 0.4988, 0.9985, 0.9996], ["Si", 0.6653, 0.3302, 0.0007], ["Si", 0.8313, 0.6575, 0.9985], ["Si", 0.8312, 0.1623, 0.9996], ["C", 0.1666, 0.6665, 0.0115], ["C", 0.3301, 0.0, 0.0118], ["C", 0.1654, 0.1665, 0.0127], ["C", 0.3354, 0.5021, 0.0139], ["C", 0.5011, 0.8323, 0.0133], ["C", 0.499, 0.3292, 0.0144], ["C", 0.67, 0.6645, 0.0145], ["C", 0.8303, 0.9951, 0.0131], ["C", 0.6655, 0.1655, 0.0137], ["C", 0.8338, 0.4955, 0.0134], ["C", 0.9962, 0.8304, 0.0115], ["C", 0.0018, 0.3327, 0.0125], ["Si", 0.1666, 0.6674, 0.0524], ["Si", 0.3315, 0.9993, 0.0524], ["Si", 0.1655, 0.1656, 0.0528], ["Si", 0.332, 0.5006, 0.0546], ["Si", 0.5002, 0.8339, 0.0532], ["Si", 0.4996, 0.3307, 0.0549], ["Si", 0.6692, 0.6684, 0.0548], ["Si", 0.8329, 0.9994, 0.053], ["Si", 0.6668, 0.1663, 0.0535], ["Si", 0.8346, 0.4995, 0.0534], ["Si", 1.0, 0.8331, 0.0522], ["Si", 0.0001, 0.333, 0.0529], ["C", 0.1667, 0.5, 0.0669], ["C", 0.3333, 0.8333, 0.0669], ["C", 0.1667, 1.0, 0.0669], ["C", 0.3333, 0.3333, 0.0669], ["C", 0.5, 0.6667, 0.0669], ["C", 0.5, 0.1667, 0.0669], ["C", 0.6667, 0.5, 0.0669], ["C", 0.8333, 0.8333, 0.0669], ["C", 0.6667, 1.0, 0.0669], ["C", 0.8333, 0.3333, 0.0669], ["C", 0.0, 0.6667, 0.0669], ["C", 0.0, 0.1667, 0.0669], ["Si", 0.1667, 0.5, 0.1072], ["Si", 0.3333, 0.8333, 0.1072], ["Si", 0.1667, 1.0, 0.1072], ["Si", 0.3333, 0.3333, 0.1072], ["Si", 0.5, 0.6667, 0.1072], ["Si", 0.5, 0.1667, 0.1072], ["Si", 0.6667, 0.5, 0.1072], ["Si", 0.8333, 0.8333, 0.1072], ["Si", 0.6667, 1.0, 0.1072], ["Si", 0.8333, 0.3333, 0.1072], ["Si", 0.0, 0.6667, 0.1072], ["Si", 0.0, 0.1667, 0.1072], ["C", 0.1667, 0.6667, 0.1207], ["C", 0.3333, 0.0, 0.1207], ["C", 0.1667, 0.1667, 0.1207], ["C", 0.3333, 0.5, 0.1207], ["C", 0.5, 0.8333, 0.1207], ["C", 0.5, 0.3333, 0.1207], ["C", 0.6667, 0.6667, 0.1207], ["C", 0.8333, 0.0, 0.1207], ["C", 0.6667, 0.1667, 0.1207], ["C", 0.8333, 0.5, 0.1207], ["C", 0.0, 0.8333, 0.1207], ["C", 0.0, 0.3333, 0.1207], ["Si", 0.1667, 0.6667, 0.1608], ["Si", 0.3333, 0.0, 0.1608], ["Si", 0.1667, 0.1667, 0.1608], ["Si", 0.3333, 0.5, 0.1608], ["Si", 0.5, 0.8333, 0.1608], ["Si", 0.5, 0.3333, 0.1608], ["Si", 0.6667, 0.6667, 0.1608], ["Si", 0.8333, 0.0, 0.1608], ["Si", 0.6667, 0.1667, 0.1608], ["Si", 0.8333, 0.5, 0.1608], ["Si", 0.0, 0.8333, 0.1608], ["Si", 0.0, 0.3333, 0.1608], ["C", 1.0, 0.5, 0.1741], ["C", 0.1667, 0.8333, 0.1741], ["C", 0.0, 0.0, 0.1741], ["C", 0.1667, 0.3333, 0.1741], ["C", 0.3333, 0.6667, 0.1741], ["C", 0.3333, 0.1667, 0.1741], ["C", 0.5, 0.5, 0.1741], ["C", 0.6667, 0.8333, 0.1741], ["C", 0.5, 1.0, 0.1741], ["C", 0.6667, 0.3333, 0.1741], ["C", 0.8333, 0.6667, 0.1741], ["C", 0.8333, 0.1667, 0.1741], ["Si", 1.0, 0.5, 0.2145], ["Si", 0.1667, 0.8333, 0.2145], ["Si", 0.0, 0.0, 0.2145], ["Si", 0.1667, 0.3333, 0.2145], ["Si", 0.3333, 0.6667, 0.2145], ["Si", 0.3333, 0.1667, 0.2145], ["Si", 0.5, 0.5, 0.2145], ["Si", 0.6667, 0.8333, 0.2145], ["Si", 0.5, 1.0, 0.2145], ["Si", 0.6667, 0.3333, 0.2145], ["Si", 0.8333, 0.6667, 0.2145], ["Si", 0.8333, 0.1667, 0.2145], ["C", 0.1667, 0.6667, 0.2279], ["C", 0.3333, 0.0, 0.2279], ["C", 0.1667, 0.1667, 0.2279], ["C", 0.3333, 0.5, 0.2279], ["C", 0.5, 0.8333, 0.2279], ["C", 0.5, 0.3333, 0.2279], ["C", 0.6667, 0.6667, 0.2279], ["C", 0.8333, 0.0, 0.2279], ["C", 0.6667, 0.1667, 0.2279], ["C", 0.8333, 0.5, 0.2279], ["C", 0.0, 0.8333, 0.2279], ["C", 0.0, 0.3333, 0.2279], ["H", 0.1667, 0.6667, 0.2507], ["H", 0.3333, 0.0, 0.2507], ["H", 0.1667, 0.1667, 0.2507], ["H", 0.3333, 0.5, 0.2507], ["H", 0.5, 0.8333, 0.2507], ["H", 0.5, 0.3333, 0.2507], ["H", 0.6667, 0.6667, 0.2507], ["H", 0.8333, 0.0, 0.2507], ["H", 0.6667, 0.1667, 0.2507], ["H", 0.8333, 0.5, 0.2507], ["H", 0.0, 0.8333, 0.2507], ["H", 0.0, 0.3333, 0.2507], ["O", 0.9969, 0.0115, 0.9633], ["Ti", 0.5134, 0.936, 0.7651], ["Sr", 0.2599, 0.0378, 0.8571], ["O", 0.4025, 0.1734, 0.7007], ["O", 0.3164, 0.7309, 0.7764], ["O", 0.1374, 0.4417, 0.8923], ["Ti", 0.1439, 0.1902, 0.6461], ["O", 0.54, 0.1405, 0.8691], ["Ti", 0.489, 0.9473, 0.8732], ["O", 0.6913, 0.5356, 0.6731], ["O", 0.6593, 0.087, 0.742], ["O", 0.8859, 0.5648, 0.8411], ["O", 0.3841, 0.4522, 0.7565], ["Ti", 0.2479, 0.9792, 0.7012], ["O", 0.2419, 0.5502, 0.7211], ["O", 0.3798, 0.9557, 0.7267], ["O", 0.515, 0.992, 0.6192], ["Ti", 0.3469, 0.5136, 0.6416], ["O", 0.0964, 0.3567, 0.782], ["O", 0.8693, 0.9931, 0.9023], ["O", 0.1534, 0.8294, 0.9616], ["O", 0.0027, 0.9883, 0.8469], ["O", 0.3545, 0.8696, 0.8464], ["Ti", 0.5659, 0.1533, 0.716], ["Sr", 0.8757, 0.33, 0.7556], ["O", 0.0071, 0.633, 0.6655], ["O", 0.4947, 0.6346, 0.6664], ["O", 0.2788, 0.2772, 0.864], ["O", 0.6533, 0.3338, 0.9656], ["O", 0.2005, 0.5402, 0.6655], ["Sr", 0.7285, 0.0105, 0.647], ["O", 0.6394, 0.3216, 0.6184], ["Ti", 0.9612, 0.7822, 0.85], ["Sr", 0.8906, 0.3717, 0.8766], ["Ti", 0.3543, 0.6185, 0.7521], ["O", 0.5033, 0.9985, 0.9656], ["O", 0.7699, 0.7532, 0.8568], ["Ti", 0.8195, 0.5328, 0.8023], ["O", 0.2898, 0.1662, 0.6186], ["Sr", 0.8195, 0.3772, 0.6522], ["Ti", 0.0977, 0.3861, 0.6943], ["O", 0.4593, 0.5298, 0.8979], ["O", 0.2643, 0.8789, 0.6726], ["O", 0.6224, 0.9187, 0.7913], ["Ti", 0.192, 0.2978, 0.7597], ["O", 0.2142, 0.1639, 0.7787], ["Sr", 0.4776, 0.4302, 0.7026], ["Ti", 0.2986, 0.4513, 0.8753], ["Sr", 0.0136, 0.8489, 0.6464], ["O", 0.6621, 0.8072, 0.6184], ["O", 0.4232, 0.8974, 0.9085], ["Ti", 0.8148, 0.4352, 0.9419], ["O", 0.9343, 0.5933, 0.77], ["O", 0.1722, 0.8098, 0.6175], ["O", 0.8093, 0.6611, 0.6196], ["Sr", 0.1868, 0.6554, 0.8236], ["O", 0.0138, 0.5112, 0.6169], ["O", 0.3452, 0.664, 0.9644], ["O", 0.3235, 0.5393, 0.8404], ["O", 0.828, 0.1569, 0.9658], ["Sr", 0.6511, 0.1094, 0.8225], ["O", 0.6488, 0.3414, 0.7304], ["O", 0.003, 0.039, 0.6196], ["O", 0.6323, 0.9103, 0.8598], ["O", 0.7812, 0.279, 0.9205], ["O", 0.7416, 0.3382, 0.7979], ["Sr", 0.1033, 0.2261, 0.8259], ["O", 0.4935, 0.5119, 0.6186], ["Sr", 0.5064, 0.3052, 0.777], ["O", 0.9498, 0.4031, 0.7042], ["O", 0.0064, 0.2196, 0.6696], ["Sr", 0.8911, 0.6044, 0.713], ["Sr", 0.9446, 0.0126, 0.7058], ["O", 0.0964, 0.2536, 0.7251], ["Sr", 0.6461, 0.504, 0.8742], ["O", 0.9887, 0.4937, 0.9625], ["Sr", 0.0182, 0.2196, 0.9335], ["Sr", 0.4533, 0.5244, 0.9494], ["Sr", 0.5735, 0.7135, 0.8223], ["Sr", 0.4492, 0.1324, 0.6472], ["O", 0.8787, 0.1601, 0.8501], ["O", 0.1983, 0.3611, 0.9652], ["O", 0.4502, 0.0446, 0.784], ["Ti", 0.8379, 0.977, 0.8655], ["O", 0.8215, 0.5388, 0.9099], ["O", 0.8404, 0.2037, 0.6175], ["O", 0.5115, 0.7656, 0.7378], ["O", 0.0836, 0.8228, 0.8192], ["Ti", 0.1419, 0.6508, 0.6413], ["Sr", 0.4037, 0.7752, 0.6922], ["Sr", 0.2051, 0.688, 0.9295], ["O", 0.067, 0.8151, 0.881], ["O", 0.3179, 0.6527, 0.6183], ["Sr", 0.1773, 0.8914, 0.7714], ["O", 0.8117, 0.6266, 0.9645], ["O", 0.6337, 0.1352, 0.6824], ["Ti", 0.6766, 0.6636, 0.6491], ["O", 0.7943, 0.8278, 0.6698], ["O", 0.0737, 0.8824, 0.7212], ["O", 0.1819, 0.3482, 0.6178], ["O", 0.1473, 0.0644, 0.6736], ["Sr", 0.6615, 0.9639, 0.9354], ["O", 0.2945, 0.3536, 0.6658], ["Sr", 0.4737, 0.1376, 0.933], ["O", 0.6587, 0.5469, 0.8013], ["O", 0.3486, 0.2015, 0.9641], ["O", 0.6552, 0.7897, 0.9654], ["Sr", 0.9443, 0.8198, 0.9314]]}, "structure_after_r2scan": {"lattice_angstrom": [[9.228, 5.328, 0.0], [-9.228, 5.328, 0.0], [0.0, 0.0, 46.964]], "sites_fractional": [["Si", 0.0004, 0.5009, 0.5815], ["Si", 0.1699, 0.8323, 0.5828], ["Si", 0.9974, 0.0093, 0.5844], ["Si", 0.1673, 0.3372, 0.5823], ["Si", 0.3331, 0.667, 0.5824], ["Si", 0.3242, 0.1676, 0.5842], ["Si", 0.4993, 0.5009, 0.5828], ["Si", 0.6643, 0.8278, 0.5842], ["Si", 0.5053, 0.9992, 0.5851], ["Si", 0.6592, 0.3291, 0.5846], ["Si", 0.8274, 0.6639, 0.5846], ["Si", 0.8328, 0.1756, 0.5839], ["C", 0.167, 0.6671, 0.5689], ["C", 0.335, 0.0028, 0.5718], ["C", 0.1626, 0.1687, 0.5694], ["C", 0.3339, 0.5017, 0.5696], ["C", 0.4998, 0.8318, 0.5704], ["C", 0.4945, 0.3322, 0.5707], ["C", 0.6657, 0.6649, 0.5696], ["C", 0.8291, 0.0017, 0.5714], ["C", 0.6646, 0.1675, 0.5698], ["C", 0.8304, 0.499, 0.5711], ["C", 0.9992, 0.8363, 0.5729], ["C", 0.0016, 0.3361, 0.5694], ["Si", 0.1671, 0.6667, 0.5292], ["Si", 0.3344, 0.0011, 0.5306], ["Si", 0.1658, 0.1669, 0.5296], ["Si", 0.3336, 0.5003, 0.5295], ["Si", 0.5003, 0.8332, 0.5302], ["Si", 0.4988, 0.3327, 0.5303], ["Si", 0.6664, 0.6661, 0.5298], ["Si", 0.8322, 0.0003, 0.5306], ["Si", 0.666, 0.1665, 0.5302], ["Si", 0.8322, 0.4994, 0.5303], ["Si", 0.9996, 0.834, 0.5308], ["Si", 0.0002, 0.3334, 0.5295], ["C", 0.1667, 0.5, 0.5166], ["C", 0.3333, 0.8333, 0.5166], ["C", 0.1667, 1.0, 0.5166], ["C", 0.3333, 0.3333, 0.5166], ["C", 0.5, 0.6667, 0.5166], ["C", 0.5, 0.1667, 0.5166], ["C", 0.6667, 0.5, 0.5166], ["C", 0.8333, 0.8333, 0.5166], ["C", 0.6667, 1.0, 0.5166], ["C", 0.8333, 0.3333, 0.5166], ["C", 0.0, 0.6667, 0.5166], ["C", 0.0, 0.1667, 0.5166], ["Si", 0.1667, 0.5, 0.4763], ["Si", 0.3333, 0.8333, 0.4763], ["Si", 0.1667, 1.0, 0.4763], ["Si", 0.3333, 0.3333, 0.4763], ["Si", 0.5, 0.6667, 0.4763], ["Si", 0.5, 0.1667, 0.4763], ["Si", 0.6667, 0.5, 0.4763], ["Si", 0.8333, 0.8333, 0.4763], ["Si", 0.6667, 1.0, 0.4763], ["Si", 0.8333, 0.3333, 0.4763], ["Si", 0.0, 0.6667, 0.4763], ["Si", 0.0, 0.1667, 0.4763], ["C", 0.1667, 0.6667, 0.4629], ["C", 0.3333, 0.0, 0.4629], ["C", 0.1667, 0.1667, 0.4629], ["C", 0.3333, 0.5, 0.4629], ["C", 0.5, 0.8333, 0.4629], ["C", 0.5, 0.3333, 0.4629], ["C", 0.6667, 0.6667, 0.4629], ["C", 0.8333, 0.0, 0.4629], ["C", 0.6667, 0.1667, 0.4629], ["C", 0.8333, 0.5, 0.4629], ["C", 0.0, 0.8333, 0.4629], ["C", 0.0, 0.3333, 0.4629], ["Si", 0.1667, 0.6667, 0.4227], ["Si", 0.3333, 0.0, 0.4227], ["Si", 0.1667, 0.1667, 0.4227], ["Si", 0.3333, 0.5, 0.4227], ["Si", 0.5, 0.8333, 0.4227], ["Si", 0.5, 0.3333, 0.4227], ["Si", 0.6667, 0.6667, 0.4227], ["Si", 0.8333, 0.0, 0.4227], ["Si", 0.6667, 0.1667, 0.4227], ["Si", 0.8333, 0.5, 0.4227], ["Si", 0.0, 0.8333, 0.4227], ["Si", 0.0, 0.3333, 0.4227], ["C", 1.0, 0.5, 0.4094], ["C", 0.1667, 0.8333, 0.4094], ["C", 0.0, 0.0, 0.4094], ["C", 0.1667, 0.3333, 0.4094], ["C", 0.3333, 0.6667, 0.4094], ["C", 0.3333, 0.1667, 0.4094], ["C", 0.5, 0.5, 0.4094], ["C", 0.6667, 0.8333, 0.4094], ["C", 0.5, 1.0, 0.4094], ["C", 0.6667, 0.3333, 0.4094], ["C", 0.8333, 0.6667, 0.4094], ["C", 0.8333, 0.1667, 0.4094], ["Si", 1.0, 0.5, 0.3691], ["Si", 0.1667, 0.8333, 0.3691], ["Si", 0.0, 0.0, 0.3691], ["Si", 0.1667, 0.3333, 0.3691], ["Si", 0.3333, 0.6667, 0.3691], ["Si", 0.3333, 0.1667, 0.3691], ["Si", 0.5, 0.5, 0.3691], ["Si", 0.6667, 0.8333, 0.3691], ["Si", 0.5, 1.0, 0.3691], ["Si", 0.6667, 0.3333, 0.3691], ["Si", 0.8333, 0.6667, 0.3691], ["Si", 0.8333, 0.1667, 0.3691], ["C", 0.1667, 0.6667, 0.3556], ["C", 0.3333, 0.0, 0.3556], ["C", 0.1667, 0.1667, 0.3556], ["C", 0.3333, 0.5, 0.3556], ["C", 0.5, 0.8333, 0.3556], ["C", 0.5, 0.3333, 0.3556], ["C", 0.6667, 0.6667, 0.3556], ["C", 0.8333, 0.0, 0.3556], ["C", 0.6667, 0.1667, 0.3556], ["C", 0.8333, 0.5, 0.3556], ["C", 0.0, 0.8333, 0.3556], ["C", 0.0, 0.3333, 0.3556], ["H", 0.1667, 0.6667, 0.3329], ["H", 0.3333, 0.0, 0.3329], ["H", 0.1667, 0.1667, 0.3329], ["H", 0.3333, 0.5, 0.3329], ["H", 0.5, 0.8333, 0.3329], ["H", 0.5, 0.3333, 0.3329], ["H", 0.6667, 0.6667, 0.3329], ["H", 0.8333, 0.0, 0.3329], ["H", 0.6667, 0.1667, 0.3329], ["H", 0.8333, 0.5, 0.3329], ["H", 0.0, 0.8333, 0.3329], ["H", 0.0, 0.3333, 0.3329], ["Si", 0.0015, 0.4972, 0.9992], ["Si", 0.1655, 0.8339, 0.9968], ["Si", 0.9987, 0.0012, 0.9981], ["Si", 0.1728, 0.3349, 0.9996], ["Si", 0.3375, 0.6706, 0.9993], ["Si", 0.331, 0.1672, 0.9977], ["Si", 0.5021, 0.498, 0.0116], ["Si", 0.6652, 0.8264, 0.9995], ["Si", 0.501, 0.9991, 0.9996], ["Si", 0.6665, 0.3318, 0.0009], ["Si", 0.833, 0.6586, 0.9987], ["Si", 0.8336, 0.1645, 0.9993], ["C", 0.1673, 0.6666, 0.0117], ["C", 0.3322, 0.9998, 0.0118], ["C", 0.1666, 0.166, 0.0128], ["C", 0.3363, 0.5026, 0.0144], ["C", 0.502, 0.833, 0.0135], ["C", 0.4992, 0.3295, 0.0142], ["C", 0.6707, 0.6642, 0.0143], ["C", 0.8311, 0.9962, 0.0129], ["C", 0.6673, 0.1666, 0.0134], ["C", 0.8351, 0.4966, 0.0134], ["C", 0.9979, 0.8313, 0.0115], ["C", 0.0032, 0.3329, 0.0126], ["Si", 0.1668, 0.6674, 0.0526], ["Si", 0.3319, 0.9994, 0.0524], ["Si", 0.1657, 0.1654, 0.0529], ["Si", 0.3326, 0.5006, 0.0548], ["Si", 0.5004, 0.834, 0.0533], ["Si", 0.4994, 0.3309, 0.0549], ["Si", 0.6689, 0.6679, 0.0548], ["Si", 0.8327, 0.9995, 0.0529], ["Si", 0.6672, 0.1666, 0.0533], ["Si", 0.8346, 0.4995, 0.0535], ["Si", 0.0, 0.833, 0.0523], ["Si", 0.0001, 0.3327, 0.053], ["C", 0.1667, 0.5, 0.0669], ["C", 0.3333, 0.8333, 0.0669], ["C", 0.1667, 1.0, 0.0669], ["C", 0.3333, 0.3333, 0.0669], ["C", 0.5, 0.6667, 0.0669], ["C", 0.5, 0.1667, 0.0669], ["C", 0.6667, 0.5, 0.0669], ["C", 0.8333, 0.8333, 0.0669], ["C", 0.6667, 1.0, 0.0669], ["C", 0.8333, 0.3333, 0.0669], ["C", 0.0, 0.6667, 0.0669], ["C", 0.0, 0.1667, 0.0669], ["Si", 0.1667, 0.5, 0.1072], ["Si", 0.3333, 0.8333, 0.1072], ["Si", 0.1667, 1.0, 0.1072], ["Si", 0.3333, 0.3333, 0.1072], ["Si", 0.5, 0.6667, 0.1072], ["Si", 0.5, 0.1667, 0.1072], ["Si", 0.6667, 0.5, 0.1072], ["Si", 0.8333, 0.8333, 0.1072], ["Si", 0.6667, 1.0, 0.1072], ["Si", 0.8333, 0.3333, 0.1072], ["Si", 0.0, 0.6667, 0.1072], ["Si", 0.0, 0.1667, 0.1072], ["C", 0.1667, 0.6667, 0.1207], ["C", 0.3333, 0.0, 0.1207], ["C", 0.1667, 0.1667, 0.1207], ["C", 0.3333, 0.5, 0.1207], ["C", 0.5, 0.8333, 0.1207], ["C", 0.5, 0.3333, 0.1207], ["C", 0.6667, 0.6667, 0.1207], ["C", 0.8333, 0.0, 0.1207], ["C", 0.6667, 0.1667, 0.1207], ["C", 0.8333, 0.5, 0.1207], ["C", 0.0, 0.8333, 0.1207], ["C", 0.0, 0.3333, 0.1207], ["Si", 0.1667, 0.6667, 0.1608], ["Si", 0.3333, 0.0, 0.1608], ["Si", 0.1667, 0.1667, 0.1608], ["Si", 0.3333, 0.5, 0.1608], ["Si", 0.5, 0.8333, 0.1608], ["Si", 0.5, 0.3333, 0.1608], ["Si", 0.6667, 0.6667, 0.1608], ["Si", 0.8333, 0.0, 0.1608], ["Si", 0.6667, 0.1667, 0.1608], ["Si", 0.8333, 0.5, 0.1608], ["Si", 0.0, 0.8333, 0.1608], ["Si", 0.0, 0.3333, 0.1608], ["C", 1.0, 0.5, 0.1741], ["C", 0.1667, 0.8333, 0.1741], ["C", 0.0, 0.0, 0.1741], ["C", 0.1667, 0.3333, 0.1741], ["C", 0.3333, 0.6667, 0.1741], ["C", 0.3333, 0.1667, 0.1741], ["C", 0.5, 0.5, 0.1741], ["C", 0.6667, 0.8333, 0.1741], ["C", 0.5, 1.0, 0.1741], ["C", 0.6667, 0.3333, 0.1741], ["C", 0.8333, 0.6667, 0.1741], ["C", 0.8333, 0.1667, 0.1741], ["Si", 1.0, 0.5, 0.2145], ["Si", 0.1667, 0.8333, 0.2145], ["Si", 0.0, 0.0, 0.2145], ["Si", 0.1667, 0.3333, 0.2145], ["Si", 0.3333, 0.6667, 0.2145], ["Si", 0.3333, 0.1667, 0.2145], ["Si", 0.5, 0.5, 0.2145], ["Si", 0.6667, 0.8333, 0.2145], ["Si", 0.5, 1.0, 0.2145], ["Si", 0.6667, 0.3333, 0.2145], ["Si", 0.8333, 0.6667, 0.2145], ["Si", 0.8333, 0.1667, 0.2145], ["C", 0.1667, 0.6667, 0.2279], ["C", 0.3333, 0.0, 0.2279], ["C", 0.1667, 0.1667, 0.2279], ["C", 0.3333, 0.5, 0.2279], ["C", 0.5, 0.8333, 0.2279], ["C", 0.5, 0.3333, 0.2279], ["C", 0.6667, 0.6667, 0.2279], ["C", 0.8333, 0.0, 0.2279], ["C", 0.6667, 0.1667, 0.2279], ["C", 0.8333, 0.5, 0.2279], ["C", 0.0, 0.8333, 0.2279], ["C", 0.0, 0.3333, 0.2279], ["H", 0.1667, 0.6667, 0.2507], ["H", 0.3333, 0.0, 0.2507], ["H", 0.1667, 0.1667, 0.2507], ["H", 0.3333, 0.5, 0.2507], ["H", 0.5, 0.8333, 0.2507], ["H", 0.5, 0.3333, 0.2507], ["H", 0.6667, 0.6667, 0.2507], ["H", 0.8333, 0.0, 0.2507], ["H", 0.6667, 0.1667, 0.2507], ["H", 0.8333, 0.5, 0.2507], ["H", 0.0, 0.8333, 0.2507], ["H", 0.0, 0.3333, 0.2507], ["O", 0.9983, 0.0111, 0.9637], ["Ti", 0.5181, 0.9392, 0.766], ["Sr", 0.2849, 0.044, 0.8512], ["O", 0.4113, 0.1775, 0.7003], ["O", 0.3232, 0.7355, 0.7748], ["O", 0.1569, 0.4365, 0.8957], ["Ti", 0.1506, 0.1902, 0.6451], ["O", 0.54, 0.1261, 0.8662], ["Ti", 0.4947, 0.9373, 0.8728], ["O", 0.6956, 0.5356, 0.6732], ["O", 0.6643, 0.0944, 0.744], ["O", 0.9057, 0.5714, 0.8412], ["O", 0.3967, 0.4615, 0.7573], ["Ti", 0.2541, 0.9834, 0.701], ["O", 0.2576, 0.5531, 0.7202], ["O", 0.3859, 0.9622, 0.7274], ["O", 0.52, 0.9921, 0.6193], ["Ti", 0.3503, 0.5135, 0.6413], ["O", 0.1041, 0.3622, 0.7818], ["O", 0.8814, 0.999, 0.9019], ["O", 0.1572, 0.8295, 0.9621], ["O", 0.016, 0.9984, 0.8454], ["O", 0.3551, 0.8445, 0.8478], ["Ti", 0.5706, 0.155, 0.7163], ["Sr", 0.8845, 0.3382, 0.7551], ["O", 0.014, 0.6346, 0.6652], ["O", 0.4995, 0.6338, 0.6664], ["O", 0.2924, 0.276, 0.865], ["O", 0.6568, 0.3397, 0.9657], ["O", 0.2066, 0.5434, 0.6654], ["Sr", 0.7367, 0.0116, 0.6467], ["O", 0.6416, 0.321, 0.6187], ["Ti", 0.9822, 0.7993, 0.8495], ["Sr", 0.917, 0.384, 0.8791], ["Ti", 0.3695, 0.6271, 0.7509], ["O", 0.5087, 0.9991, 0.9655], ["O", 0.788, 0.7619, 0.8569], ["Ti", 0.8259, 0.5324, 0.8038], ["O", 0.2925, 0.1653, 0.619], ["Sr", 0.8248, 0.3768, 0.6515], ["Ti", 0.1078, 0.386, 0.6934], ["O", 0.4809, 0.5377, 0.8964], ["O", 0.2723, 0.8822, 0.6732], ["O", 0.6231, 0.913, 0.792], ["Ti", 0.2034, 0.3064, 0.7598], ["O", 0.2256, 0.1728, 0.779], ["Sr", 0.4823, 0.4325, 0.7022], ["Ti", 0.3127, 0.4488, 0.8759], ["Sr", 0.0174, 0.849, 0.6458], ["O", 0.6649, 0.8068, 0.6186], ["O", 0.439, 0.8944, 0.9087], ["Ti", 0.8227, 0.4491, 0.9428], ["O", 0.9435, 0.5996, 0.7722], ["O", 0.1781, 0.8116, 0.6176], ["O", 0.8117, 0.66, 0.6197], ["Sr", 0.1867, 0.6498, 0.8209], ["O", 0.0155, 0.5105, 0.6168], ["O", 0.3462, 0.6634, 0.9651], ["O", 0.3185, 0.5276, 0.8405], ["O", 0.8361, 0.1649, 0.9652], ["Sr", 0.6719, 0.1141, 0.8228], ["O", 0.6552, 0.3445, 0.7306], ["O", 0.0046, 0.0395, 0.6198], ["O", 0.648, 0.9155, 0.8589], ["O", 0.7704, 0.2912, 0.9193], ["O", 0.751, 0.3397, 0.7982], ["Sr", 0.1211, 0.2404, 0.8264], ["O", 0.4953, 0.5111, 0.6185], ["Sr", 0.5153, 0.3063, 0.7775], ["O", 0.9621, 0.4071, 0.7043], ["O", 0.0104, 0.2181, 0.6699], ["Sr", 0.8946, 0.6057, 0.7109], ["Sr", 0.9535, 0.016, 0.7056], ["O", 0.1096, 0.2575, 0.7251], ["Sr", 0.6779, 0.5198, 0.8757], ["O", 0.991, 0.4932, 0.963], ["Sr", 0.0323, 0.2172, 0.9347], ["Sr", 0.4552, 0.53, 0.949], ["Sr", 0.576, 0.7108, 0.8243], ["Sr", 0.4536, 0.1303, 0.647], ["O", 0.8957, 0.1712, 0.8509], ["O", 0.2054, 0.3628, 0.966], ["O", 0.4548, 0.0452, 0.7863], ["Ti", 0.8529, 0.9849, 0.8651], ["O", 0.8616, 0.5643, 0.9105], ["O", 0.8431, 0.2044, 0.6176], ["O", 0.5244, 0.7771, 0.7368], ["O", 0.106, 0.8357, 0.8191], ["Ti", 0.1463, 0.65, 0.6403], ["Sr", 0.4135, 0.78, 0.6911], ["Sr", 0.2131, 0.6929, 0.9305], ["O", 0.0894, 0.8381, 0.8801], ["O", 0.3208, 0.6518, 0.6181], ["Sr", 0.1827, 0.8928, 0.7705], ["O", 0.8165, 0.6288, 0.9642], ["O", 0.6382, 0.1305, 0.6831], ["Ti", 0.6807, 0.6644, 0.6488], ["O", 0.8002, 0.8275, 0.6701], ["O", 0.0796, 0.8842, 0.7211], ["O", 0.1853, 0.3483, 0.6179], ["O", 0.1548, 0.0652, 0.6733], ["Sr", 0.6721, 0.9675, 0.936], ["O", 0.2946, 0.355, 0.6665], ["Sr", 0.484, 0.1425, 0.9329], ["O", 0.6616, 0.5417, 0.8049], ["O", 0.3488, 0.1946, 0.9639], ["O", 0.6552, 0.7892, 0.9657], ["Sr", 0.9613, 0.8265, 0.9318]]}, "definitions": "The barrier for holes is the channel's valence edge less the insulator's, and that for electrons is the insulator's conduction edge less the channel's. By our own rule, the glass's valence edge passes over one filled level for every 20 anions, which in oxides usually puts it 0.2 to 0.7 eV under the highest, and with nitrogen can put it further. Its conduction edge passes over up to as many empty levels that are spread over fewer than ten atoms.", "run_times": ["r²SCAN and HSE06 on the channel's crystal (8 atoms): 8 s on 16 vCPUs (Intel Xeon).", "melt, quench and vibrations of the glass with PET-MAD, 6 runs (103 atoms): 1,849 to 2,406 s each on 4 vCPUs (AMD EPYC).", "r²SCAN relaxation of the glass in the DFT code, 6 runs (103 atoms): 170 to 1,278 s each on 16 vCPUs (AMD EPYC, Intel Xeon).", "levels of the glass in the DFT code, once with HSE06 and twice with dielectric-dependent PBE0, 6 runs (103 atoms): 339 to 687 s each on 16 vCPUs (AMD EPYC, Intel Xeon).", "melt and quench of the insulator on the channel with PET-MAD, 10 runs (276 atoms): 1,218 to 10,679 s each on 16 vCPUs (AMD EPYC).", "r²SCAN relaxation of the stack in the DFT code, 10 runs (372 atoms): 248 to 856 s each on 16 vCPUs (AMD EPYC, Intel Xeon)."]}